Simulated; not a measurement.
{"formula": "Ca3Ru4Ge4", "space_group": "I-43m", "property": "relaxed structure and formation energy", "method": {"name": "r²SCAN", "program": "dft", "known_error": "On alloys and other crystals with few anions or none in our tests, it missed measured formation enthalpies by 0.05 eV per atom and volumes by 1.5% on average. Its competing phases and elements may have used any of our builds. Put on one zero, their energies agreed within 0.13 meV per atom in nine of ten, but about one magnetic run in fifty ended in another state."}, "notes": ["A learned potential took the relaxation's first steps, and DFT finished it. No distortion of lower symmetry was looked for, except any that an order of spins or orbitals brings, so the crystal may be unstable against one.", "The hull is built from a list of measured and predicted phases of these elements, in the same method. Most of those were relaxed by a learned potential and then loosely by DFT, which in a few left the potential's cell as it was.", "In our tests the cohesive energies of 22 transition metals missed by 0.4 eV per atom on average, and a compound carries its elements' errors in proportion.", "The states at the Fermi level are averaged over about 0.1 eV.", "The formation energy is relative to fcc Ca, hcp Ru and diamond Ge.", "Our list of phases has no other structure of this formula, so none was compared."], "values": {"formation_energy_eV_per_atom": -0.558, "energy_above_hull_meV_per_atom": 24, "cohesive_energy_eV_per_atom": 4.83, "band_gap_eV": 0.0, "states_at_fermi_level_per_eV_per_atom": 0.35, "unenhanced_sommerfeld_coefficient_mJ_per_K2_per_mol_of_atoms": 0.82, "density_g_per_cm3": 6.27, "volume_Å3_per_atom": 19.63, "magnetic_order": "none", "dimensions_of_bonding": 3, "is_polar": false, "nearest_neighbours_Å": {"Ru–Ge": 2.39, "Ca–Ge": 3.1}, "neighbours": {"Ca": "8 Ge (4 at 3.10 and 4 at 3.64 Å), 4 Ru at 3.12 Å and 4 Ca at 3.78 Å", "Ru": "4 Ge (1 at 2.39 and 3 at 2.47 Å), 3 Ru at 2.82 Å and 3 Ca at 3.12 Å", "Ge": "4 Ru (1 at 2.39 and 3 at 2.47 Å) and 6 Ca (3 at 3.10 and 3 at 3.64 Å)"}, "shortest_distances_of_other_pairs_Å": {"Ge–Ge": 3.98}, "lowest_mixture_of_other_formulas": [{"formula": "CaRuGe", "space_group": "P4/nmm", "share_of_atoms": 0.545, "formation_energy_eV_per_atom": -0.6, "structure_is_from": "OQMD"}, {"formula": "CaRu2Ge2", "space_group": "I4/mmm", "share_of_atoms": 0.455, "formation_energy_eV_per_atom": -0.56, "structure_is_from": "the Materials Project"}], "energy_above_that_mixture_meV_per_atom": 24}, "structure": {"cell": {"a": 7.559}, "sites": [["Ca", "6b", 0, 0.5, 0.5], ["Ru", "8c", 0.1317, 0.1317, 0.1317], ["Ge", "8c", 0.314, 0.314, 0.314]], "relaxed_in": "r²SCAN", "before_relaxation": {"source": "a calculated one, made by putting other elements into a structure from the Materials Project or the Crystallography Open Database and relaxing it with the learned potential PET-OMat", "space_group": "I-43m", "cell": {"a": 7.624}, "sites": [["Ca", "6b", 0, 0.5, 0.5], ["Ru", "8c", 0.1312, 0.1312, 0.1312], ["Ge", "8c", 0.3122, 0.3122, 0.3122]]}}, "notes_on_the_results": {"notes": ["The relaxed crystal is itself among the listed phases, one from Alexandria.", "No lower state came from starting with parallel spins."]}, "run_times": {"relaxation_and_ground_state": ["The learned potential PET-MAD, first guess at the structure, which DFT may not use (11 atoms): 9 s on 4 vCPUs (Intel Xeon).", "r²SCAN single point, 5 runs (11 atoms): from 7 s (6×6×6 k-mesh, light settings) to 22 s (6×6×6 k-mesh, spin-polarised, light settings) on 4 vCPUs, summing to 72 s.", "r²SCAN relaxation (11 atoms, 6×6×6 k-mesh, 4 steps): 24 s on 4 vCPUs (Intel Xeon).", "r²SCAN single point with band energies (11 atoms, 6×6×6 k-mesh, bands at 50 k-points): 30 s on 4 vCPUs (AMD EPYC).", "Together these used 9.0 vCPU-minutes."]}}